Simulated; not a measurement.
{"formula": "Cs2NpBr6", "space_group": "Fm-3m", "property": "refractive index and optical absorption", "method": {"name": "r²SCAN+rVV10 by independent particles, moved to HSE06's gap, without excitons, local fields, phonons or spin–orbit coupling", "program": "dft", "known_error": "We have no test on magnets, and in our tests on 54 other crystals with direct gaps over 1.2 eV, it missed the refractive index measured below the gap by 3% on average."}, "notes": ["Spin–orbit coupling, which is left out, splits a partly filled f shell, and may change the gap and this spectrum markedly.", "The onsets share the error of HSE06's gap. We have no test on such magnets, and in our tests on four magnetic dioxides of actinides HSE06 missed the measured gap by 0.3 eV on average.", "The remaining notes are on the crystal's structure and ground state.", "A partly filled 5f shell has several states in r²SCAN, and a calculation can end in one that is up to 0.1 eV per atom above the lowest, with another gap and another ranking of the magnetic orders. An order of the 5f electrons can distort a crystal far more here than it really does: in our tests it strained a cubic one by 3.5%.", "The ground state's moments on neptunium are the spins alone, without the orbital moments that spin–orbit coupling brings. The real moments on neptunium, and their order, may be quite different, or they may vanish.", "r²SCAN puts the filled 5f levels of neptunium too high and the empty ones too low, so the real gap may be much wider than r²SCAN's, as it was by 1.5 to 2 eV in our tests of three dioxides.", "With spin–orbit coupling a gap in r²SCAN+rVV10 is usually too narrow, so it needn't be nearer the real one than the gap without.", "r²SCAN+rVV10 can choose the wrong magnetic order, or give one to a crystal that really has none."], "caution": "Some of these results are doubtful; see the notes after them.", "structure": {"cell": {"a": 10.974}, "sites": [["Cs", "8c", 0.25, 0.25, 0.25], ["Np", "4a", 0, 0, 0], ["Br", "24e", 0.2512, 0, 0]], "relaxed_in": "r²SCAN+rVV10", "starting_structure": "a calculated one from the Materials Project"}, "values": {"refractive_index_at_long_wavelengths": 1.82, "electronic_permittivity": 3.3, "refractive_index_at_589_nm": 1.86, "abbe_number": 26, "onset_of_direct_absorption_at_1_per_μm_eV": 3.41, "onset_above_band_gap_eV": 0.17, "onset_of_direct_absorption_at_10_per_μm_eV": 4.39, "direct_absorption_at_589_nm_per_μm": 0, "efficiency_of_an_ideal_solar_cell_0.5_μm_thick_by_direct_absorption_percent": 0.5}, "ground_state": {"method": "r²SCAN+rVV10", "program": "dft", "energy_above_hull_meV_per_atom": 0, "magnetic_order": "antiferromagnetic"}, "notes_on_the_results": {"notes": ["Every transition is moved up by 1.55 eV, which makes the least direct gap 3.29 eV, as in HSE06. The band gap in HSE06 is 3.24 eV, and without phonons nothing is absorbed between the two.", "The transition across r²SCAN+rVV10's least direct gap is forbidden or nearly so: its Kane energy 2|p|²/m is under 0.01 eV. The first transition at that point whose mean Kane energy is 1 eV or more lies 2.73 eV higher.", "Some polarisation reaches 1 per μm at 3.40 eV, but from 3.50 to 3.88 eV none does, and only at 3.92 eV do they all. In between, the strongest absorption falls back to 0.00 per μm, at 3.76 eV.", "Up to 10 eV, the mean ε₂, smoothed, has peaks of 0.78 at 4.4 eV, 3.9 at 6.1 eV, 2.8 at 7.8 eV and 4.2 at 9.3 eV.", "In a magnet one shift for all transitions is crude, and those within an ion's own shell, which colour many such crystals, are missing. Its magnetic order, with its orbitals, has less symmetry than the given structure, and so adds to any difference between polarisations. Domains, or warmth, would average that part out. With Np, spin–orbit coupling could lower the edge by as much as 1.2 eV. If p, d or f levels of Np form a band edge, spin–orbit coupling mixes them, which can brighten a weak or forbidden transition, though not one that parity forbids, and can shrink the spread between polarisations. r²SCAN+rVV10 misplaces the f levels of Np, so the transitions from or to them are unreliable.", "The order of its spins splits polarisations that the given structure makes alike, so the spread of the onsets is unsure, and the birefringence may owe something to that order.", "A weaker band lies below the main absorption, and the onset at 1 per μm may be either's.", "The remaining notes are on the crystal's structure and ground state.", "The crystal's relaxation began in space group I4/mmm with 9 atoms in the primitive cell, and ended within 0.03 Å of the higher symmetry of space group Fm-3m.", "The spins lie 7.8 Å or more apart and hardly couple, so they would be paramagnetic at all but the lowest temperatures."]}, "run_times": {"this_property": ["HSE06 single point with band energies, 2 runs (18 atoms, 18 k-points, bands at 5 k-points, spin-polarised): 4.2 to 4.3 min each on 32 vCPUs (AMD EPYC).", "PBEsol+U single point, 2 runs (18 atoms, 4 k-points, spin-polarised): 11 to 12 s each on 4 vCPUs (AMD EPYC).", "PBEsol+U search for the lowest filling of the orbitals (18 atoms, 4 k-points, spin-polarised, light settings): 2.0 min on 4 vCPUs (AMD EPYC).", "r²SCAN+rVV10 single point with independent-particle optics, 2 runs (18 atoms, 64 k-points, spin-polarised): 29 s (1 k-point for the optics, 62 empty bands) and 5.9 min (136 empty bands) on 16 vCPUs (AMD EPYC).", "Together these used 6.4 vCPU-hours."]}}